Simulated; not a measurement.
{"material": "BeCu on 4H-SiC(000-1)", "family": "contacts to silicon carbide", "design": {"semiconductor": "4H-SiC", "face": "(000-1)", "contact": "BeCu"}, "name": "BeCu on 4H-SiC(000-1)", "semiconductor": "4H-SiC", "semiconductor_face": "(000-1)", "contact": "BeCu", "contact_structure": "relaxed from COD 9008807", "contact_space_group": "Pm-3m", "spin": "none, so any magnetic order is left out", "terminating_element": null, "segregated_element": null, "method": "Periodic cells of alternating semiconductor and contact, each with two interfaces and its own orientation of the contact, which takes the strain. The learned potential PET-MAD chose each cell's endings and arrangement. Our DFT code then relaxed all but the semiconductor's middle in r²SCAN (PAW, 480 eV). A barrier joins r²SCAN's Fermi level to the bulk's HSE06 band edges through the electrostatic potential in that middle, with spin–orbit coupling in the valence edge. It is the named face's, and the interface energy is the mean of that face's and the opposite one's. The interface energy is against the bulk semiconductor and the strained contact, whose strain energy is the learned potential's, at the chemical potentials given, which are in the middle of any range that is left free, and against the pure element for any added atoms. That with no reservoir has each cell at the potentials that favour it least, of those that the two crystals allow. A relaxation has settled once its forces are under 0.12 eV/Å and the next step promises under 0.03 eV, or once they are under 0.35 eV/Å and two steps have gained under 0.03 eV.", "check_against_measurements": {"summary": "This method failed its comparison with measurements on such contacts. Against 8 published barriers of cleanly laid or reacted contacts on bare 6H-SiC, it was 0.39 eV off (root mean square), and 0.18 eV too high on average. Seven more, on oxygen-covered 3C-SiC, were 0.71 eV too low. Over all 15, the difference between two contacts was 0.51 eV off, which is worse than the 0.41 eV of predicting none, and had the right sign in only 12 of 23 pairs that differ by 0.2 eV or more. Most compounds, and interface energies, are unchecked. The calculated gaps are 0.11 to 0.14 eV under the measured ones in Hara's thesis (Kyoto University). So these values are this method's, and aren't known to be a real contact's.", "properties": {}}, "notes": ["on this polar face the barrier is rough, as the potential's slope in the semiconductor's middle is followed in a straight line to the face", "every interface is clean and at 0 K; the search lets the outer 3 to 4 Å of each crystal mix, which for a reactive metal can take up most or all of the contact, as that may be only 11 Å thick", "the search is short and can miss the lowest arrangement, and the barriers have no image lowering or band bending", "the k-mesh is shifted to leave out the zone's centre, so states at a band's very edge aren't sampled; a negative barrier means that the Fermi level lies in the band, and its size is rough", "VASP supplied the band edges' small steps from the k-mesh to the true extrema, and the spin–orbit shift", "the search could add or remove outer atoms, so the element that meets the contact needn't be the one that usually ends this face"], "electron_barrier_eV": 1.95, "hole_barrier_eV": 1.18, "hse06_band_gap_eV": 3.14, "interface_energy_J_per_m2": 2.02, "interface_energy_with_no_reservoir_J_per_m2": 2.1, "values_are": "means over the cells", "cells_without_a_result": 0, "barrier_standard_error_eV": 0.14, "barrier_standard_error_is": "from the 0.27 eV by which such a contact's cells usually scatter", "chemical_potentials_against_the_elements_eV": {"Si": -0.36, "C": -0.36, "Be": -0.11, "Cu": -0.11}, "cells": [{"contact_face": "(100)", "contact_strains_percent": [-0.4, -4.1], "area_angstrom2": 41.0, "formula": "C45Be25Cu24Si46", "electron_barrier_eV": 1.94, "hole_barrier_eV": 1.19, "interface_energy_J_per_m2": 1.87, "rough_electron_barrier_at_the_opposite_face_eV": 0.99, "k_mesh": [6, 4, 1], "largest_force_eV_per_angstrom": 0.096, "relaxation_settled": true, "thickest_mixed_layer_angstrom": 0.2, "contact_atoms": 49, "contact_atoms_over_3.6_angstrom_from_the_semiconductors": 29, "structure_from_the_learned_potential": {"lattice_angstrom": [[4.614, 2.664, 0.0], [-6.152, 5.327, 0.0], [1.766, -2.687, 34.644]], "species": ["Be", "Be", "Be", "Be", "Be", "Be", "Cu", "Cu", "Cu", "Cu", "Cu", "Cu", "Be", "Be", "Si", "Si", "Si", "Si", "Si", "C", "C", "C", "C", "C", "Si", "Si", "Si", "Si", "Si", "C", "C", "C", "C", "C", "Si", "Si", "Si", "Si", "Si", "C", "C", "C", "C", "C", "Si", "Si", "Si", "Si", "Si", "C", "C", "C", "C", "C", "Si", "Si", "Si", "Si", "Si", "C", "C", "C", "C", "C", "Si", "Si", "Si", "Si", "Si", "C", "C", "C", "C", "C", "Si", "Si", "Si", "Si", "Si", "C", "C", "C", "C", "C", "Si", "Si", "Si", "Si", "Si", "C", "C", "C", "C", "C", "Si", "Si", "Si", "Si", "Si", "C", "C", "C", "C", "C", "Be", "Be", "Be", "Be", "Be", "Si", "Cu", "Cu", "Cu", "Cu", "Cu", "Cu", "Be", "Be", "Be", "Be", "Be", "Be", "Cu", "Cu", "Cu", "Cu", "Cu", "Cu", "Be", "Be", "Be", "Be", "Be", "Be", "Cu", "Cu", "Cu", "Cu", "Cu", "Cu"], "cartesian_positions_angstrom": [[-0.577, 4.11, -14.251], [-2.881, 2.766, -14.251], [-4.187, 4.978, -14.218], [0.683, 1.872, -14.214], [-1.819, 6.338, -14.142], [3.043, 3.242, -14.138], [-1.128, 2.456, -12.836], [0.027, 5.786, -12.836], [-2.441, 4.552, -12.79], [1.184, 3.597, -12.786], [-5.886, 5.478, -12.771], [-3.692, 6.743, -12.745], [3.093, 3.371, -11.677], [-1.687, 6.319, -11.676], [-1.533, 2.714, -10.472], [0.044, 5.31, -10.47], [1.487, 2.641, -10.398], [-3.125, 5.301, -10.397], [-6.088, 5.365, -10.288], [3.069, 3.563, -9.777], [-0.01, 3.56, -9.776], [-3.075, 3.543, -9.777], [-1.534, 6.207, -9.776], [-4.588, 6.234, -9.71], [-3.076, 3.549, -7.878], [-0.004, 3.556, -7.878], [3.071, 3.558, -7.876], [-1.536, 6.211, -7.875], [-4.604, 6.223, -7.829], [1.536, 4.439, -7.261], [-1.541, 4.441, -7.261], [-0.005, 1.781, -7.257], [-4.613, 4.436, -7.257], [-3.065, 7.112, -7.251], [-0.003, 1.781, -5.35], [-4.613, 4.438, -5.351], [-3.07, 7.109, -5.346], [1.537, 4.44, -5.354], [-1.54, 4.442, -5.354], [1.538, 0.89, -4.731], [-3.076, 3.551, -4.728], [-1.537, 6.216, -4.725], [3.076, 3.555, -4.725], [-0.002, 3.555, -4.728], [1.538, 0.888, -2.832], [-3.076, 3.552, -2.832], [-1.538, 6.215, -2.832], [3.076, 3.552, -2.832], [0.0, 3.552, -2.832], [-3.076, 5.327, -2.209], [-1.538, 2.664, -2.209], [0.0, 5.327, -2.209], [0.0, 0.0, -2.209], [1.538, 2.664, -2.209], [-3.076, 5.327, -0.315], [-1.538, 2.664, -0.315], [0.0, 5.327, -0.315], [0.0, 0.0, -0.315], [1.538, 2.664, -0.315], [1.538, 0.888, 0.315], [-3.076, 3.552, 0.315], [-1.538, 6.215, 0.315], [3.076, 3.552, 0.315], [0.0, 3.552, 0.315], [1.538, 0.888, 2.203], [-3.076, 3.552, 2.203], [-1.538, 6.215, 2.203], [3.076, 3.552, 2.203], [0.0, 3.552, 2.203], [0.0, 1.776, 2.826], [-4.614, 4.44, 2.826], [-3.076, 7.103, 2.826], [1.538, 4.44, 2.826], [-1.538, 4.44, 2.826], [0.001, 1.775, 4.724], [-4.615, 4.44, 4.724], [-3.077, 7.102, 4.725], [1.538, 4.438, 4.722], [-1.536, 4.441, 4.723], [1.536, 0.886, 5.359], [-3.073, 3.552, 5.347], [-1.54, 6.216, 5.358], [3.076, 3.551, 5.353], [0.0, 3.55, 5.352], [-3.075, 3.549, 7.234], [3.072, 3.547, 7.245], [0.004, 3.547, 7.245], [-1.54, 6.214, 7.252], [1.534, 0.886, 7.257], [0.007, 5.328, 7.847], [1.543, 2.662, 7.868], [-3.079, 5.314, 7.874], [-1.544, 2.659, 7.868], [-0.01, 0.001, 7.884], [0.028, 5.307, 9.74], [-1.504, 2.68, 9.764], [-3.084, 5.323, 9.774], [1.541, 2.67, 9.783], [0.006, 0.025, 9.797], [-1.52, 6.197, 10.329], [0.011, 3.559, 10.351], [1.542, 0.895, 10.393], [-3.075, 3.528, 10.461], [3.057, 3.571, 10.468], [-2.424, 2.247, 11.945], [1.272, 1.274, 12.092], [-3.571, 4.279, 12.084], [-0.069, 3.613, 12.098], [3.375, 2.947, 12.15], [-1.414, 5.941, 12.189], [-1.854, 4.045, 13.553], [-0.577, 1.896, 13.57], [-3.198, 6.32, 13.573], [-5.466, 5.014, 13.573], [1.665, 3.186, 13.572], [0.441, 5.366, 13.57], [-3.671, 4.521, 14.949], [3.49, 2.77, 14.955], [-2.385, 2.295, 14.956], [1.188, 1.428, 14.978], [-1.367, 5.853, 15.002], [-0.091, 3.636, 15.017], [-3.165, 6.304, 16.317], [1.713, 3.196, 16.337], [0.437, 5.422, 16.32], [-5.472, 4.976, 16.319], [-0.606, 1.859, 16.337], [-1.894, 4.077, 16.323], [-3.673, 4.52, 17.716], [1.199, 1.411, 17.717], [-0.094, 3.649, 17.691], [-1.365, 5.852, 17.686], [3.502, 2.748, 17.72], [-2.402, 2.319, 17.724], [-3.14, 6.282, 19.075], [1.695, 3.191, 19.075], [0.404, 5.406, 19.081], [-5.477, 4.962, 19.079], [-0.605, 1.891, 19.071], [-1.863, 4.095, 19.113]]}, "structure_relaxed_in_r2scan": {"lattice_angstrom": [[4.614, 2.664, 0.0], [-6.152, 5.327, 0.0], [1.763, -2.666, 34.726]], "species": ["Be", "Be", "Be", "Be", "Be", "Be", "Cu", "Cu", "Cu", "Cu", "Cu", "Cu", "Be", "Be", "Si", "Si", "Si", "Si", "Si", "C", "C", "C", "C", "C", "Si", "Si", "Si", "Si", "Si", "C", "C", "C", "C", "C", "Si", "Si", "Si", "Si", "Si", "C", "C", "C", "C", "C", "Si", "Si", "Si", "Si", "Si", "C", "C", "C", "C", "C", "Si", "Si", "Si", "Si", "Si", "C", "C", "C", "C", "C", "Si", "Si", "Si", "Si", "Si", "C", "C", "C", "C", "C", "Si", "Si", "Si", "Si", "Si", "C", "C", "C", "C", "C", "Si", "Si", "Si", "Si", "Si", "C", "C", "C", "C", "C", "Si", "Si", "Si", "Si", "Si", "C", "C", "C", "C", "C", "Be", "Be", "Be", "Be", "Be", "Si", "Cu", "Cu", "Cu", "Cu", "Cu", "Cu", "Be", "Be", "Be", "Be", "Be", "Be", "Cu", "Cu", "Cu", "Cu", "Cu", "Cu", "Be", "Be", "Be", "Be", "Be", "Be", "Cu", "Cu", "Cu", "Cu", "Cu", "Cu"], "cartesian_positions_angstrom": [[-0.572, 4.095, -14.245], [-2.907, 2.767, -14.241], [-4.229, 4.933, -14.22], [0.653, 1.845, -14.224], [-1.777, 6.335, -14.157], [3.059, 3.257, -14.155], [-1.147, 2.462, -12.822], [0.031, 5.76, -12.806], [-2.449, 4.562, -12.804], [1.199, 3.57, -12.811], [-5.913, 5.465, -12.768], [-3.684, 6.737, -12.786], [3.08, 3.403, -11.672], [-1.66, 6.296, -11.671], [-1.525, 2.72, -10.483], [0.051, 5.316, -10.481], [1.486, 2.657, -10.411], [-3.111, 5.296, -10.411], [-6.101, 5.361, -10.297], [3.069, 3.563, -9.762], [-0.008, 3.567, -9.763], [-3.068, 3.545, -9.764], [-1.536, 6.212, -9.759], [-4.592, 6.232, -9.729], [-3.072, 3.549, -7.878], [-0.005, 3.56, -7.878], [3.07, 3.558, -7.874], [-1.538, 6.214, -7.873], [-4.607, 6.223, -7.842], [1.536, 4.441, -7.251], [-1.54, 4.444, -7.25], [-0.003, 1.782, -7.252], [-4.612, 4.439, -7.252], [-3.07, 7.111, -7.244], [-0.002, 1.78, -5.353], [-4.612, 4.439, -5.353], [-3.072, 7.108, -5.349], [1.538, 4.441, -5.354], [-1.538, 4.442, -5.354], [1.539, 0.89, -4.727], [-3.075, 3.552, -4.725], [-1.536, 6.217, -4.723], [3.076, 3.555, -4.723], [-0.0, 3.554, -4.725], [1.538, 0.888, -2.832], [-3.076, 3.552, -2.832], [-1.538, 6.215, -2.832], [3.076, 3.552, -2.832], [0.0, 3.552, -2.832], [-3.076, 5.327, -2.209], [-1.538, 2.664, -2.209], [0.0, 5.327, -2.209], [0.0, 0.0, -2.209], [1.538, 2.664, -2.209], [-3.076, 5.327, -0.315], [-1.538, 2.664, -0.315], [0.0, 5.327, -0.315], [0.0, 0.0, -0.315], [1.538, 2.664, -0.315], [1.538, 0.888, 0.315], [-3.076, 3.552, 0.315], [-1.538, 6.215, 0.315], [3.076, 3.552, 0.315], [0.0, 3.552, 0.315], [1.538, 0.888, 2.203], [-3.076, 3.552, 2.203], [-1.538, 6.215, 2.203], [3.076, 3.552, 2.203], [0.0, 3.552, 2.203], [0.0, 1.776, 2.826], [-4.614, 4.44, 2.826], [-3.076, 7.103, 2.826], [1.538, 4.44, 2.826], [-1.538, 4.44, 2.826], [0.001, 1.773, 4.723], [-4.614, 4.439, 4.725], [-3.076, 7.102, 4.725], [1.538, 4.438, 4.723], [-1.536, 4.44, 4.722], [1.538, 0.885, 5.352], [-3.072, 3.552, 5.341], [-1.539, 6.215, 5.351], [3.077, 3.551, 5.346], [-0.0, 3.548, 5.345], [-3.073, 3.548, 7.228], [3.074, 3.547, 7.239], [0.007, 3.548, 7.238], [-1.537, 6.216, 7.246], [1.536, 0.887, 7.25], [0.01, 5.329, 7.835], [1.545, 2.663, 7.854], [-3.075, 5.315, 7.862], [-1.542, 2.66, 7.857], [-0.008, 0.002, 7.872], [0.029, 5.304, 9.723], [-1.493, 2.683, 9.75], [-3.081, 5.324, 9.76], [1.543, 2.668, 9.766], [0.012, 0.033, 9.784], [-1.513, 6.196, 10.317], [0.016, 3.562, 10.341], [1.546, 0.9, 10.378], [-3.071, 3.528, 10.453], [3.062, 3.571, 10.454], [-2.432, 2.215, 11.909], [1.292, 1.266, 12.08], [-3.557, 4.266, 12.055], [-0.052, 3.607, 12.08], [3.372, 2.943, 12.14], [-1.414, 5.954, 12.158], [-1.854, 4.053, 13.564], [-0.581, 1.897, 13.568], [-3.186, 6.306, 13.583], [-5.473, 5.007, 13.583], [1.662, 3.182, 13.566], [0.429, 5.373, 13.574], [-3.677, 4.525, 14.965], [3.468, 2.785, 14.944], [-2.394, 2.287, 14.943], [1.195, 1.432, 14.968], [-1.374, 5.857, 15.015], [-0.076, 3.623, 14.996], [-3.167, 6.306, 16.321], [1.708, 3.196, 16.336], [0.433, 5.419, 16.314], [-5.487, 4.985, 16.314], [-0.613, 1.868, 16.338], [-1.888, 4.07, 16.322], [-3.682, 4.522, 17.761], [1.204, 1.409, 17.756], [-0.094, 3.655, 17.738], [-1.372, 5.86, 17.727], [3.488, 2.757, 17.761], [-2.419, 2.324, 17.786], [-3.142, 6.287, 19.16], [1.69, 3.184, 19.129], [0.39, 5.413, 19.139], [-5.5, 4.982, 19.149], [-0.61, 1.9, 19.15], [-1.864, 4.099, 19.216]]}}, {"contact_face": "(100)", "contact_strains_percent": [0.7, -0.4], "area_angstrom2": 57.4, "formula": "C63Be42Cu40Si64", "electron_barrier_eV": 2.18, "hole_barrier_eV": 0.95, "interface_energy_J_per_m2": 1.98, "rough_electron_barrier_at_the_opposite_face_eV": 0.99, "k_mesh": [6, 4, 1], "largest_force_eV_per_angstrom": 0.118, "relaxation_settled": true, "thickest_mixed_layer_angstrom": 0.3, "contact_atoms": 82, "contact_atoms_over_3.6_angstrom_from_the_semiconductors": 55, "structure_from_the_learned_potential": {"lattice_angstrom": [[4.614, 2.664, 0.0], [-7.689, 7.991, 0.0], [-2.851, -0.007, 36.957]], "species": ["Be", "Be", "Be", "Be", "Be", "Be", "Be", "Be", "Cu", "Cu", "Cu", "Cu", "Cu", "Cu", "Cu", "Cu", "Be", "Be", "Be", "Si", "Si", "Si", "Si", "Si", "Si", "Si", "C", "C", "C", "C", "C", "C", "C", "Si", "Si", "Si", "Si", "Si", "Si", "Si", "C", "C", "C", "C", "C", "C", "C", "Si", "Si", "Si", "Si", "Si", "Si", "Si", "C", "C", "C", "C", "C", "C", "C", "Si", "Si", "Si", "Si", "Si", "Si", "Si", "C", "C", "C", "C", "C", "C", "C", "Si", "Si", "Si", "Si", "Si", "Si", "Si", "C", "C", "C", "C", "C", "C", "C", "Si", "Si", "Si", "Si", "Si", "Si", "Si", "C", "C", "C", "C", "C", "C", "C", "Si", "Si", "Si", "Si", "Si", "Si", "Si", "C", "C", "C", "C", "C", "C", "C", "Si", "Si", "Si", "Si", "Si", "Si", "Si", "C", "C", "C", "C", "C", "C", "C", "Si", "Si", "Si", "Si", "Si", "Si", "Si", "C", "C", "C", "C", "C", "C", "C", "Be", "Be", "Be", "Be", "Be", "Be", "Be", "Si", "Cu", "Cu", "Cu", "Cu", "Cu", "Cu", "Cu", "Cu", "Be", "Be", "Be", "Be", "Be", "Be", "Be", "Be", "Cu", "Cu", "Cu", "Cu", "Cu", "Cu", "Cu", "Cu", "Be", "Be", "Be", "Be", "Be", "Be", "Be", "Be", "Cu", "Cu", "Cu", "Cu", "Cu", "Cu", "Cu", "Cu", "Be", "Be", "Be", "Be", "Be", "Be", "Be", "Be", "Cu", "Cu", "Cu", "Cu", "Cu", "Cu", "Cu", "Cu"], "cartesian_positions_angstrom": [[-1.297, 5.236, -14.235], [2.378, 4.158, -14.172], [-6.239, 8.573, -14.141], [-2.625, 7.586, -14.145], [-3.936, 9.898, -14.146], [-3.522, 3.958, -14.155], [0.17, 2.894, -14.114], [-4.871, 6.272, -14.086], [0.453, 4.878, -12.892], [-1.679, 3.244, -12.883], [-4.438, 8.129, -12.778], [-2.947, 5.72, -12.784], [-0.846, 7.126, -12.758], [1.957, 2.392, -12.744], [-0.341, 0.985, -12.724], [-2.15, 9.433, -12.702], [-3.383, 3.845, -11.758], [0.135, 3.131, -11.745], [-4.71, 6.257, -11.687], [-7.64, 8.016, -10.468], [-1.59, 2.608, -10.453], [-0.062, 5.29, -10.453], [-4.611, 8.078, -10.384], [-1.583, 7.979, -10.392], [1.657, 2.584, -10.354], [-3.048, 5.425, -10.326], [-3.11, 3.566, -9.834], [0.001, 3.509, -9.832], [-3.066, 8.91, -9.751], [-4.63, 6.249, -9.756], [3.107, 3.548, -9.748], [-1.515, 6.223, -9.732], [-6.143, 8.858, -9.699], [0.002, 3.532, -7.907], [-3.088, 3.556, -7.902], [3.088, 3.552, -7.863], [-3.073, 8.892, -7.857], [-4.624, 6.232, -7.861], [-1.531, 6.221, -7.846], [-6.148, 8.874, -7.835], [1.529, 4.444, -7.289], [-1.538, 4.428, -7.286], [0.006, 7.112, -7.26], [-3.076, 7.107, -7.254], [0.002, 1.78, -7.246], [-4.61, 9.773, -7.24], [-6.151, 7.102, -7.228], [0.0, 1.782, -5.348], [-6.152, 7.103, -5.337], [-4.613, 9.771, -5.345], [0.005, 7.107, -5.352], [-3.076, 7.106, -5.348], [1.535, 4.443, -5.366], [-1.537, 4.435, -5.364], [1.537, 0.89, -4.721], [-4.611, 6.216, -4.722], [-3.078, 8.879, -4.719], [-3.074, 3.552, -4.732], [-1.534, 6.213, -4.734], [3.073, 3.558, -4.728], [0.001, 3.558, -4.73], [1.538, 0.888, -2.832], [-4.614, 6.215, -2.832], [-3.076, 8.879, -2.832], [-3.076, 3.552, -2.832], [-1.538, 6.215, -2.832], [3.076, 3.552, -2.832], [0.0, 3.552, -2.832], [-4.614, 7.991, -2.209], [-3.076, 5.327, -2.209], [-1.538, 7.991, -2.209], [-1.538, 2.664, -2.209], [0.0, 5.327, -2.209], [0.0, 0.0, -2.209], [1.538, 2.664, -2.209], [-4.614, 7.991, -0.315], [-3.076, 5.327, -0.315], [-1.538, 7.991, -0.315], [-1.538, 2.664, -0.315], [0.0, 5.327, -0.315], [0.0, 0.0, -0.315], [1.538, 2.664, -0.315], [1.538, 0.888, 0.315], [-4.614, 6.215, 0.315], [-3.076, 8.879, 0.315], [-3.076, 3.552, 0.315], [-1.538, 6.215, 0.315], [3.076, 3.552, 0.315], [0.0, 3.552, 0.315], [1.538, 0.888, 2.203], [-4.614, 6.215, 2.203], [-3.076, 8.879, 2.203], [-3.076, 3.552, 2.203], [-1.538, 6.215, 2.203], [3.076, 3.552, 2.203], [0.0, 3.552, 2.203], [0.0, 1.776, 2.826], [-6.152, 7.103, 2.826], [-4.614, 9.767, 2.826], [0.0, 7.103, 2.826], [-3.076, 7.103, 2.826], [1.538, 4.44, 2.826], [-1.538, 4.44, 2.826], [-0.001, 1.777, 4.724], [-6.151, 7.101, 4.723], [-4.612, 9.767, 4.722], [-0.001, 7.101, 4.727], [-3.074, 7.1, 4.724], [1.537, 4.442, 4.726], [-1.539, 4.439, 4.727], [1.539, 0.887, 5.347], [-4.613, 6.214, 5.352], [-3.077, 8.876, 5.35], [-3.076, 3.553, 5.358], [-1.54, 6.213, 5.357], [3.074, 3.55, 5.352], [0.001, 3.551, 5.355], [3.075, 3.548, 7.246], [-6.15, 8.876, 7.236], [-4.615, 6.208, 7.247], [-3.07, 8.874, 7.244], [-0.004, 3.551, 7.253], [-3.08, 3.55, 7.259], [-1.541, 6.214, 7.258], [-7.683, 7.99, 7.846], [-0.003, 5.325, 7.866], [1.535, 2.652, 7.873], [-1.533, 7.992, 7.863], [-1.539, 2.656, 7.864], [-4.618, 7.986, 7.866], [-3.085, 5.328, 7.887], [-7.663, 7.967, 9.742], [1.528, 2.663, 9.778], [0.003, 5.344, 9.783], [-4.577, 8.008, 9.762], [-1.528, 2.674, 9.774], [-1.538, 7.993, 9.779], [-3.054, 5.33, 9.811], [3.098, 3.526, 10.332], [-3.062, 8.885, 10.348], [-1.532, 6.234, 10.373], [-0.005, 3.561, 10.389], [1.538, 0.861, 10.454], [-3.066, 3.538, 10.394], [-4.634, 6.236, 10.467], [-5.461, 7.479, 11.92], [1.041, 1.599, 12.072], [-0.34, 4.031, 12.06], [-4.251, 5.447, 12.079], [-3.12, 8.887, 12.095], [-1.719, 6.464, 12.096], [-2.878, 3.129, 12.104], [3.19, 3.289, 12.198], [-4.913, 9.332, 13.513], [1.363, 3.77, 13.522], [-0.938, 2.444, 13.528], [-2.28, 4.78, 13.513], [-7.233, 7.984, 13.533], [0.013, 6.095, 13.515], [-3.587, 7.088, 13.517], [-1.348, 8.379, 13.528], [0.912, 1.896, 14.839], [-4.102, 5.245, 14.838], [-5.42, 7.539, 14.865], [-2.765, 2.932, 14.852], [-0.459, 4.263, 14.838], [3.214, 3.224, 14.907], [-3.132, 8.874, 14.924], [-1.796, 6.574, 14.884], [-4.967, 9.387, 16.182], [1.373, 3.747, 16.165], [0.036, 6.074, 16.188], [-1.297, 8.388, 16.199], [-7.256, 8.064, 16.178], [-0.926, 2.417, 16.163], [-2.277, 4.742, 16.189], [-3.613, 7.047, 16.205], [-5.441, 7.562, 17.526], [0.9, 1.911, 17.503], [-0.448, 4.236, 17.521], [-1.783, 6.562, 17.536], [-3.135, 8.899, 17.516], [3.208, 3.237, 17.497], [-2.745, 2.902, 17.518], [-4.095, 5.224, 17.542], [-4.966, 9.401, 18.832], [1.386, 3.731, 18.833], [0.044, 6.056, 18.855], [-1.313, 8.402, 18.848], [-7.269, 8.074, 18.837], [-0.918, 2.392, 18.831], [-2.27, 4.734, 18.856], [-3.615, 7.067, 18.849], [-5.444, 7.58, 20.173], [0.914, 1.904, 20.181], [-0.442, 4.206, 20.166], [-1.782, 6.572, 20.181], [-3.148, 8.913, 20.157], [3.206, 3.223, 20.162], [-2.731, 2.89, 20.168], [-4.109, 5.236, 20.185], [-4.946, 9.398, 21.523], [1.394, 3.73, 21.516], [0.056, 6.018, 21.49], [-1.337, 8.42, 21.488], [-7.278, 8.063, 21.512], [-0.921, 2.376, 21.497], [-2.275, 4.744, 21.492], [-3.616, 7.1, 21.51]]}, "structure_relaxed_in_r2scan": {"lattice_angstrom": [[4.614, 2.664, 0.0], [-7.689, 7.991, 0.0], [-2.85, -0.014, 36.983]], "species": ["Be", "Be", "Be", "Be", "Be", "Be", "Be", "Be", "Cu", "Cu", "Cu", "Cu", "Cu", "Cu", "Cu", "Cu", "Be", "Be", "Be", "Si", "Si", "Si", "Si", "Si", "Si", "Si", "C", "C", "C", "C", "C", "C", "C", "Si", "Si", "Si", "Si", "Si", "Si", "Si", "C", "C", "C", "C", "C", "C", "C", "Si", "Si", "Si", "Si", "Si", "Si", "Si", "C", "C", "C", "C", "C", "C", "C", "Si", "Si", "Si", "Si", "Si", "Si", "Si", "C", "C", "C", "C", "C", "C", "C", "Si", "Si", "Si", "Si", "Si", "Si", "Si", "C", "C", "C", "C", "C", "C", "C", "Si", "Si", "Si", "Si", "Si", "Si", "Si", "C", "C", "C", "C", "C", "C", "C", "Si", "Si", "Si", "Si", "Si", "Si", "Si", "C", "C", "C", "C", "C", "C", "C", "Si", "Si", "Si", "Si", "Si", "Si", "Si", "C", "C", "C", "C", "C", "C", "C", "Si", "Si", "Si", "Si", "Si", "Si", "Si", "C", "C", "C", "C", "C", "C", "C", "Be", "Be", "Be", "Be", "Be", "Be", "Be", "Si", "Cu", "Cu", "Cu", "Cu", "Cu", "Cu", "Cu", "Cu", "Be", "Be", "Be", "Be", "Be", "Be", "Be", "Be", "Cu", "Cu", "Cu", "Cu", "Cu", "Cu", "Cu", "Cu", "Be", "Be", "Be", "Be", "Be", "Be", "Be", "Be", "Cu", "Cu", "Cu", "Cu", "Cu", "Cu", "Cu", "Cu", "Be", "Be", "Be", "Be", "Be", "Be", "Be", "Be", "Cu", "Cu", "Cu", "Cu", "Cu", "Cu", "Cu", "Cu"], "cartesian_positions_angstrom": [[-1.312, 5.248, -14.244], [2.368, 4.167, -14.161], [-6.215, 8.603, -14.163], [-2.651, 7.592, -14.161], [-3.963, 9.884, -14.143], [-3.508, 3.943, -14.154], [0.154, 2.925, -14.105], [-4.85, 6.296, -14.118], [0.407, 4.902, -12.859], [-1.69, 3.246, -12.853], [-4.45, 8.123, -12.767], [-2.948, 5.739, -12.782], [-0.862, 7.167, -12.782], [1.962, 2.386, -12.738], [-0.319, 0.978, -12.738], [-2.133, 9.455, -12.729], [-3.401, 3.865, -11.776], [0.144, 3.12, -11.762], [-4.704, 6.261, -11.68], [-7.639, 8.022, -10.506], [-1.58, 2.625, -10.454], [-0.039, 5.279, -10.448], [-4.621, 8.074, -10.396], [-1.572, 7.967, -10.41], [1.646, 2.576, -10.366], [-3.046, 5.417, -10.323], [-3.102, 3.566, -9.804], [0.01, 3.51, -9.802], [-3.066, 8.896, -9.767], [-4.627, 6.244, -9.748], [3.098, 3.552, -9.758], [-1.509, 6.212, -9.731], [-6.145, 8.854, -9.695], [0.005, 3.529, -7.895], [-3.088, 3.555, -7.886], [3.088, 3.549, -7.874], [-3.072, 8.888, -7.872], [-4.625, 6.226, -7.861], [-1.53, 6.213, -7.846], [-6.15, 8.869, -7.842], [1.536, 4.44, -7.276], [-1.536, 4.427, -7.27], [0.002, 7.109, -7.249], [-3.076, 7.104, -7.25], [0.002, 1.774, -7.238], [-4.609, 9.768, -7.237], [-6.152, 7.099, -7.226], [-0.0, 1.779, -5.35], [-6.153, 7.101, -5.341], [-4.609, 9.77, -5.346], [0.003, 7.105, -5.351], [-3.076, 7.107, -5.348], [1.537, 4.439, -5.363], [-1.537, 4.433, -5.36], [1.538, 0.89, -4.723], [-4.612, 6.214, -4.722], [-3.075, 8.879, -4.717], [-3.075, 3.55, -4.73], [-1.536, 6.213, -4.732], [3.076, 3.556, -4.725], [0.001, 3.556, -4.727], [1.538, 0.888, -2.832], [-4.614, 6.215, -2.832], [-3.076, 8.879, -2.832], [-3.076, 3.552, -2.832], [-1.538, 6.215, -2.832], [3.076, 3.552, -2.832], [0.0, 3.552, -2.832], [-4.614, 7.991, -2.209], [-3.076, 5.327, -2.209], [-1.538, 7.991, -2.209], [-1.538, 2.664, -2.209], [0.0, 5.327, -2.209], [0.0, 0.0, -2.209], [1.538, 2.664, -2.209], [-4.614, 7.991, -0.315], [-3.076, 5.327, -0.315], [-1.538, 7.991, -0.315], [-1.538, 2.664, -0.315], [0.0, 5.327, -0.315], [0.0, 0.0, -0.315], [1.538, 2.664, -0.315], [1.538, 0.888, 0.315], [-4.614, 6.215, 0.315], [-3.076, 8.879, 0.315], [-3.076, 3.552, 0.315], [-1.538, 6.215, 0.315], [3.076, 3.552, 0.315], [0.0, 3.552, 0.315], [1.538, 0.888, 2.203], [-4.614, 6.215, 2.203], [-3.076, 8.879, 2.203], [-3.076, 3.552, 2.203], [-1.538, 6.215, 2.203], [3.076, 3.552, 2.203], [0.0, 3.552, 2.203], [0.0, 1.776, 2.826], [-6.152, 7.103, 2.826], [-4.614, 9.767, 2.826], [0.0, 7.103, 2.826], [-3.076, 7.103, 2.826], [1.538, 4.44, 2.826], [-1.538, 4.44, 2.826], [-0.002, 1.776, 4.726], [-6.15, 7.101, 4.725], [-4.613, 9.766, 4.722], [-0.001, 7.1, 4.728], [-3.075, 7.099, 4.724], [1.536, 4.441, 4.727], [-1.539, 4.438, 4.728], [1.54, 0.888, 5.344], [-4.612, 6.214, 5.35], [-3.076, 8.876, 5.346], [-3.076, 3.553, 5.355], [-1.541, 6.213, 5.355], [3.074, 3.549, 5.348], [0.001, 3.55, 5.352], [3.077, 3.551, 7.242], [-6.15, 8.878, 7.234], [-4.613, 6.208, 7.245], [-3.069, 8.875, 7.238], [-0.003, 3.554, 7.249], [-3.079, 3.551, 7.255], [-1.541, 6.215, 7.255], [-7.681, 7.991, 7.84], [-0.002, 5.329, 7.86], [1.538, 2.656, 7.866], [-1.532, 7.995, 7.858], [-1.536, 2.658, 7.859], [-4.617, 7.987, 7.86], [-3.086, 5.328, 7.883], [-7.663, 7.969, 9.728], [1.53, 2.669, 9.766], [0.009, 5.348, 9.774], [-4.566, 8.014, 9.752], [-1.524, 2.688, 9.766], [-1.538, 7.993, 9.769], [-3.046, 5.339, 9.802], [3.103, 3.531, 10.329], [-3.056, 8.891, 10.35], [-1.527, 6.239, 10.372], [0.0, 3.568, 10.385], [1.544, 0.865, 10.444], [-3.06, 3.545, 10.39], [-4.631, 6.241, 10.469], [-5.469, 7.446, 11.876], [1.068, 1.57, 12.04], [-0.324, 4.019, 12.055], [-4.248, 5.426, 12.059], [-3.119, 8.894, 12.084], [-1.715, 6.466, 12.083], [-2.887, 3.142, 12.091], [3.196, 3.3, 12.172], [-4.911, 9.334, 13.523], [1.376, 3.779, 13.533], [-0.963, 2.449, 13.542], [-2.293, 4.782, 13.518], [-7.238, 7.988, 13.535], [0.01, 6.101, 13.52], [-3.579, 7.078, 13.511], [-1.347, 8.37, 13.528], [0.899, 1.902, 14.831], [-4.11, 5.255, 14.835], [-5.419, 7.532, 14.844], [-2.782, 2.953, 14.858], [-0.46, 4.264, 14.817], [3.211, 3.235, 14.916], [-3.123, 8.859, 14.911], [-1.794, 6.564, 14.872], [-4.97, 9.386, 16.155], [1.368, 3.751, 16.147], [0.027, 6.075, 16.172], [-1.302, 8.381, 16.184], [-7.257, 8.061, 16.153], [-0.936, 2.428, 16.149], [-2.278, 4.748, 16.175], [-3.61, 7.049, 16.188], [-5.439, 7.56, 17.526], [0.897, 1.913, 17.497], [-0.447, 4.244, 17.531], [-1.788, 6.561, 17.548], [-3.138, 8.901, 17.519], [3.208, 3.238, 17.497], [-2.759, 2.908, 17.52], [-4.096, 5.226, 17.548], [-4.967, 9.404, 18.845], [1.386, 3.726, 18.838], [0.041, 6.062, 18.861], [-1.312, 8.399, 18.846], [-7.269, 8.074, 18.827], [-0.925, 2.397, 18.824], [-2.273, 4.733, 18.861], [-3.622, 7.077, 18.853], [-5.45, 7.576, 20.198], [0.893, 1.903, 20.193], [-0.442, 4.215, 20.182], [-1.786, 6.57, 20.194], [-3.144, 8.922, 20.172], [3.215, 3.239, 20.177], [-2.736, 2.885, 20.177], [-4.102, 5.241, 20.209], [-4.952, 9.408, 21.568], [1.391, 3.734, 21.564], [0.06, 6.016, 21.529], [-1.338, 8.406, 21.507], [-7.279, 8.07, 21.525], [-0.935, 2.396, 21.527], [-2.274, 4.741, 21.531], [-3.613, 7.1, 21.554]]}}, {"contact_face": "(110)", "contact_strains_percent": [1.7, -0.4], "area_angstrom2": 41.0, "formula": "C45Be28Cu28Si45", "electron_barrier_eV": 1.87, "hole_barrier_eV": 1.27, "interface_energy_J_per_m2": 1.99, "rough_electron_barrier_at_the_opposite_face_eV": 1.83, "k_mesh": [6, 4, 1], "largest_force_eV_per_angstrom": 0.101, "relaxation_settled": true, "thickest_mixed_layer_angstrom": 0.0, "contact_atoms": 56, "contact_atoms_over_3.6_angstrom_from_the_semiconductors": 40, "structure_from_the_learned_potential": {"lattice_angstrom": [[4.614, 2.664, 0.0], [-6.152, 5.327, 0.0], [-0.52, -1.315, 36.09]], "species": ["Cu", "Cu", "Cu", "Cu", "Be", "Be", "Be", "Be", "Be", "Be", "Be", "Be", "Cu", "Cu", "Cu", "Cu", "Si", "Si", "Si", "Si", "Si", "C", "C", "C", "C", "C", "Si", "Si", "Si", "Si", "Si", "C", "C", "C", "C", "C", "Si", "Si", "Si", "Si", "Si", "C", "C", "C", "C", "C", "Si", "Si", "Si", "Si", "Si", "C", "C", "C", "C", "C", "Si", "Si", "Si", "Si", "Si", "C", "C", "C", "C", "C", "Si", "Si", "Si", "Si", "Si", "C", "C", "C", "C", "C", "Si", "Si", "Si", "Si", "Si", "C", "C", "C", "C", "C", "Si", "Si", "Si", "Si", "Si", "C", "C", "C", "C", "C", "Si", "Si", "Si", "Si", "Si", "C", "C", "C", "C", "C", "Be", "Be", "Be", "Be", "Cu", "Cu", "Cu", "Cu", "Cu", "Cu", "Cu", "Cu", "Be", "Be", "Be", "Be", "Be", "Be", "Be", "Be", "Cu", "Cu", "Cu", "Cu", "Be", "Be", "Be", "Be", "Cu", "Cu", "Cu", "Cu", "Be", "Be", "Be", "Be", "Cu", "Cu", "Cu", "Cu"], "cartesian_positions_angstrom": [[-2.192, 6.812, -14.584], [-2.608, 2.187, -14.575], [-4.529, 5.549, -14.584], [-0.272, 3.514, -14.566], [-0.071, 5.878, -14.48], [1.881, 2.536, -14.48], [-2.409, 4.49, -14.442], [-0.514, 1.173, -14.43], [-1.445, 2.823, -12.761], [-5.705, 4.906, -12.769], [-3.331, 6.117, -12.754], [0.868, 4.194, -12.712], [0.716, 1.895, -12.647], [-1.196, 5.177, -12.623], [-3.583, 3.877, -12.52], [2.98, 3.14, -12.477], [-1.526, 2.672, -10.436], [0.002, 0.012, -10.434], [-3.071, 5.328, -10.427], [0.003, 5.324, -10.408], [1.531, 2.668, -10.4], [-1.536, 6.221, -9.776], [-3.07, 3.552, -9.77], [-4.61, 6.218, -9.771], [3.077, 3.558, -9.77], [0.004, 3.556, -9.754], [-1.537, 6.22, -7.877], [-4.612, 6.216, -7.876], [-3.074, 3.554, -7.874], [3.077, 3.554, -7.873], [0.001, 3.555, -7.868], [-4.613, 4.441, -7.253], [-3.076, 7.105, -7.254], [0.001, 1.777, -7.253], [-1.539, 4.444, -7.253], [1.54, 4.442, -7.251], [0.001, 1.777, -5.355], [-4.614, 4.442, -5.355], [-3.075, 7.106, -5.356], [1.538, 4.442, -5.354], [-1.538, 4.442, -5.355], [1.539, 0.89, -4.722], [-3.076, 3.554, -4.722], [-1.538, 6.217, -4.722], [3.076, 3.554, -4.722], [-0.0, 3.553, -4.722], [1.538, 0.888, -2.832], [-3.076, 3.552, -2.832], [-1.538, 6.215, -2.832], [3.076, 3.552, -2.832], [0.0, 3.552, -2.832], [-3.076, 5.327, -2.209], [-1.538, 2.664, -2.209], [0.0, 5.327, -2.209], [0.0, 0.0, -2.209], [1.538, 2.664, -2.209], [-3.076, 5.327, -0.315], [-1.538, 2.664, -0.315], [0.0, 5.327, -0.315], [0.0, 0.0, -0.315], [1.538, 2.664, -0.315], [1.538, 0.888, 0.315], [-3.076, 3.552, 0.315], [-1.538, 6.215, 0.315], [3.076, 3.552, 0.315], [0.0, 3.552, 0.315], [1.538, 0.888, 2.203], [-3.076, 3.552, 2.203], [-1.538, 6.215, 2.203], [3.076, 3.552, 2.203], [0.0, 3.552, 2.203], [0.0, 1.776, 2.826], [-4.614, 4.44, 2.826], [-3.076, 7.103, 2.826], [1.538, 4.44, 2.826], [-1.538, 4.44, 2.826], [-0.003, 1.775, 4.723], [-4.612, 4.44, 4.72], [-3.075, 7.105, 4.722], [1.536, 4.436, 4.723], [-1.536, 4.439, 4.722], [1.536, 0.89, 5.348], [-3.074, 3.548, 5.348], [-1.536, 6.216, 5.352], [3.072, 3.552, 5.361], [-0.001, 3.547, 5.362], [-3.075, 3.543, 7.233], [1.533, 0.89, 7.233], [-1.531, 6.218, 7.24], [3.07, 3.554, 7.258], [0.001, 3.542, 7.258], [-3.082, 5.322, 7.832], [0.009, 5.32, 7.859], [0.0, 0.009, 7.859], [1.539, 2.652, 7.893], [-1.546, 2.668, 7.892], [-3.048, 5.339, 9.705], [-0.011, 5.325, 9.754], [-1.542, 7.977, 9.754], [-1.543, 2.67, 9.808], [1.544, 2.649, 9.809], [-1.541, 6.209, 10.306], [0.005, 3.556, 10.431], [3.086, 3.547, 10.432], [-3.106, 3.593, 10.441], [-4.589, 6.161, 10.443], [-3.925, 4.839, 11.865], [-1.549, 6.207, 12.078], [0.269, 3.015, 12.137], [2.743, 4.052, 12.137], [2.388, 1.818, 12.238], [-1.848, 3.825, 12.237], [0.22, 0.618, 12.249], [0.645, 5.214, 12.252], [-0.389, 6.882, 13.905], [-2.743, 5.522, 13.909], [-0.797, 2.208, 13.977], [1.511, 3.536, 13.978], [-0.62, 4.543, 14.002], [3.625, 2.521, 14.004], [1.312, 1.218, 14.122], [-2.902, 3.194, 14.124], [2.659, 4.209, 15.88], [-3.874, 4.865, 15.849], [0.36, 2.859, 15.883], [-1.567, 6.199, 15.808], [-1.746, 3.88, 15.923], [2.484, 1.878, 15.921], [0.53, 5.193, 15.919], [0.15, 0.528, 15.922], [-2.917, 3.207, 17.794], [1.315, 1.201, 17.802], [-0.604, 4.527, 17.82], [3.622, 2.541, 17.816], [-2.717, 5.539, 17.749], [1.51, 3.537, 17.776], [-0.421, 6.861, 17.75], [-0.802, 2.203, 17.78], [-3.876, 4.868, 19.616], [0.355, 2.871, 19.638], [-1.569, 6.193, 19.629], [2.656, 4.195, 19.652], [2.474, 1.866, 19.697], [0.546, 5.213, 19.695], [0.156, 0.543, 19.702], [-1.763, 3.856, 19.699]]}, "structure_relaxed_in_r2scan": {"lattice_angstrom": [[4.614, 2.664, 0.0], [-6.152, 5.327, 0.0], [-0.491, -1.332, 36.144]], "species": ["Cu", "Cu", "Cu", "Cu", "Be", "Be", "Be", "Be", "Be", "Be", "Be", "Be", "Cu", "Cu", "Cu", "Cu", "Si", "Si", "Si", "Si", "Si", "C", "C", "C", "C", "C", "Si", "Si", "Si", "Si", "Si", "C", "C", "C", "C", "C", "Si", "Si", "Si", "Si", "Si", "C", "C", "C", "C", "C", "Si", "Si", "Si", "Si", "Si", "C", "C", "C", "C", "C", "Si", "Si", "Si", "Si", "Si", "C", "C", "C", "C", "C", "Si", "Si", "Si", "Si", "Si", "C", "C", "C", "C", "C", "Si", "Si", "Si", "Si", "Si", "C", "C", "C", "C", "C", "Si", "Si", "Si", "Si", "Si", "C", "C", "C", "C", "C", "Si", "Si", "Si", "Si", "Si", "C", "C", "C", "C", "C", "Be", "Be", "Be", "Be", "Cu", "Cu", "Cu", "Cu", "Cu", "Cu", "Cu", "Cu", "Be", "Be", "Be", "Be", "Be", "Be", "Be", "Be", "Cu", "Cu", "Cu", "Cu", "Be", "Be", "Be", "Be", "Cu", "Cu", "Cu", "Cu", "Be", "Be", "Be", "Be", "Cu", "Cu", "Cu", "Cu"], "cartesian_positions_angstrom": [[-2.202, 6.817, -14.556], [-2.623, 2.202, -14.577], [-4.544, 5.554, -14.55], [-0.281, 3.518, -14.546], [-0.09, 5.881, -14.518], [1.867, 2.542, -14.524], [-2.424, 4.495, -14.48], [-0.534, 1.181, -14.464], [-1.472, 2.812, -12.74], [-5.734, 4.922, -12.731], [-3.336, 6.11, -12.724], [0.873, 4.22, -12.699], [0.706, 1.915, -12.66], [-1.203, 5.164, -12.629], [-3.62, 3.881, -12.55], [2.949, 3.13, -12.496], [-1.523, 2.665, -10.442], [0.009, 0.0, -10.432], [-3.067, 5.324, -10.429], [0.006, 5.324, -10.416], [1.541, 2.659, -10.403], [-1.532, 6.216, -9.762], [-3.063, 3.548, -9.762], [-4.604, 6.212, -9.76], [3.086, 3.555, -9.758], [0.012, 3.553, -9.756], [-1.532, 6.216, -7.872], [-4.606, 6.214, -7.871], [-3.069, 3.552, -7.873], [3.082, 3.552, -7.871], [0.009, 3.554, -7.87], [-4.608, 4.439, -7.246], [-3.069, 7.104, -7.245], [0.007, 1.776, -7.247], [-1.532, 4.44, -7.247], [1.545, 4.441, -7.244], [0.003, 1.776, -5.353], [-4.611, 4.44, -5.352], [-3.072, 7.103, -5.352], [1.541, 4.44, -5.352], [-1.535, 4.44, -5.353], [1.54, 0.889, -4.72], [-3.073, 3.552, -4.72], [-1.535, 6.215, -4.72], [3.078, 3.552, -4.72], [0.002, 3.552, -4.72], [1.538, 0.888, -2.832], [-3.076, 3.552, -2.832], [-1.538, 6.215, -2.832], [3.076, 3.552, -2.832], [0.0, 3.552, -2.832], [-3.076, 5.327, -2.209], [-1.538, 2.664, -2.209], [0.0, 5.327, -2.209], [0.0, 0.0, -2.209], [1.538, 2.664, -2.209], [-3.076, 5.327, -0.315], [-1.538, 2.664, -0.315], [0.0, 5.327, -0.315], [0.0, 0.0, -0.315], [1.538, 2.664, -0.315], [1.538, 0.888, 0.315], [-3.076, 3.552, 0.315], [-1.538, 6.215, 0.315], [3.076, 3.552, 0.315], [0.0, 3.552, 0.315], [1.538, 0.888, 2.203], [-3.076, 3.552, 2.203], [-1.538, 6.215, 2.203], [3.076, 3.552, 2.203], [0.0, 3.552, 2.203], [0.0, 1.776, 2.826], [-4.614, 4.44, 2.826], [-3.076, 7.103, 2.826], [1.538, 4.44, 2.826], [-1.538, 4.44, 2.826], [-0.004, 1.776, 4.721], [-4.613, 4.441, 4.718], [-3.076, 7.105, 4.721], [1.535, 4.438, 4.72], [-1.538, 4.439, 4.721], [1.536, 0.891, 5.344], [-3.076, 3.55, 5.344], [-1.536, 6.217, 5.348], [3.071, 3.553, 5.355], [-0.002, 3.549, 5.355], [-3.078, 3.547, 7.228], [1.531, 0.892, 7.228], [-1.534, 6.219, 7.235], [3.069, 3.556, 7.25], [-0.002, 3.547, 7.25], [-3.085, 5.325, 7.83], [0.006, 5.324, 7.854], [-0.001, 0.01, 7.852], [1.536, 2.654, 7.877], [-1.549, 2.671, 7.876], [-3.052, 5.344, 9.705], [-0.01, 5.332, 9.75], [-1.542, 7.984, 9.747], [-1.542, 2.677, 9.788], [1.545, 2.657, 9.789], [-1.544, 6.215, 10.31], [0.006, 3.556, 10.406], [3.08, 3.559, 10.401], [-3.101, 3.595, 10.431], [-4.593, 6.176, 10.43], [-3.916, 4.837, 11.876], [-1.555, 6.207, 12.083], [0.276, 3.009, 12.109], [2.742, 4.052, 12.107], [2.386, 1.806, 12.252], [-1.846, 3.822, 12.243], [0.23, 0.615, 12.248], [0.645, 5.22, 12.26], [-0.383, 6.884, 13.908], [-2.752, 5.513, 13.92], [-0.8, 2.208, 13.952], [1.512, 3.524, 13.965], [-0.618, 4.556, 14.016], [3.637, 2.512, 14.007], [1.309, 1.213, 14.142], [-2.907, 3.189, 14.14], [2.667, 4.219, 15.871], [-3.874, 4.866, 15.857], [0.349, 2.853, 15.876], [-1.563, 6.193, 15.818], [-1.749, 3.884, 15.937], [2.484, 1.89, 15.935], [0.54, 5.18, 15.941], [0.15, 0.518, 15.938], [-2.91, 3.21, 17.818], [1.316, 1.201, 17.818], [-0.606, 4.523, 17.828], [3.628, 2.538, 17.831], [-2.716, 5.539, 17.784], [1.515, 3.53, 17.788], [-0.414, 6.859, 17.798], [-0.801, 2.203, 17.806], [-3.865, 4.869, 19.687], [0.359, 2.864, 19.689], [-1.566, 6.19, 19.697], [2.667, 4.2, 19.709], [2.481, 1.866, 19.701], [0.548, 5.21, 19.708], [0.164, 0.533, 19.732], [-1.754, 3.852, 19.73]]}}, {"contact_face": "(210)", "contact_strains_percent": [2.9, -0.4], "area_angstrom2": 32.8, "formula": "C33Be22Cu20Si32", "electron_barrier_eV": 1.81, "hole_barrier_eV": 1.33, "interface_energy_J_per_m2": 2.24, "rough_electron_barrier_at_the_opposite_face_eV": 1.71, "k_mesh": [6, 4, 1], "largest_force_eV_per_angstrom": 0.105, "relaxation_settled": true, "thickest_mixed_layer_angstrom": 0.0, "contact_atoms": 42, "contact_atoms_over_3.6_angstrom_from_the_semiconductors": 25, "structure_from_the_learned_potential": {"lattice_angstrom": [[4.614, 2.664, 0.0], [-3.076, 5.327, 0.0], [0.275, -3.39, 33.136]], "species": ["Cu", "Cu", "Be", "Be", "Cu", "Cu", "Be", "Be", "Cu", "Cu", "Be", "C", "Be", "Si", "Si", "Si", "Si", "C", "C", "C", "C", "Si", "Si", "Si", "Si", "C", "C", "C", "C", "Si", "Si", "Si", "Si", "C", "C", "C", "C", "Si", "Si", "Si", "Si", "C", "C", "C", "C", "Si", "Si", "Si", "Si", "C", "C", "C", "C", "Si", "Si", "Si", "Si", "C", "C", "C", "C", "Si", "Si", "Si", "Si", "C", "C", "C", "C", "Si", "Si", "Si", "Si", "C", "C", "C", "C", "Be", "Be", "Cu", "Cu", "Be", "Be", "Cu", "Cu", "Be", "Be", "Cu", "Cu", "Be", "Be", "Cu", "Cu", "Be", "Be", "Cu", "Cu", "Be", "Be", "Cu", "Cu", "Be", "Be", "Cu", "Cu", "Be", "Be"], "cartesian_positions_angstrom": [[2.377, 4.858, -12.589], [0.121, 3.439, -12.515], [0.287, 5.714, -12.061], [-1.937, 4.438, -12.05], [3.597, 2.72, -11.697], [1.318, 1.385, -11.636], [-0.763, 2.229, -10.602], [1.608, 3.564, -10.607], [1.725, 5.981, -10.301], [-0.509, 4.522, -10.182], [-2.727, 5.597, -9.917], [3.193, 3.442, -9.741], [-0.272, 6.958, -9.828], [-0.012, 3.586, -7.944], [3.086, 3.561, -7.901], [1.55, 6.22, -7.908], [-1.553, 6.186, -7.842], [-0.001, 7.106, -7.267], [1.542, 4.438, -7.276], [-0.006, 1.804, -7.27], [-1.539, 4.429, -7.204], [0.0, 7.101, -5.355], [0.001, 1.79, -5.359], [1.536, 4.442, -5.368], [-1.537, 4.434, -5.332], [1.534, 6.212, -4.721], [1.535, 0.891, -4.724], [3.077, 3.554, -4.735], [0.005, 3.555, -4.716], [1.538, 6.215, -2.832], [1.538, 0.888, -2.832], [3.076, 3.552, -2.832], [0.0, 3.552, -2.832], [3.076, 5.327, -2.209], [0.0, 5.327, -2.209], [0.0, 0.0, -2.209], [1.538, 2.664, -2.209], [3.076, 5.327, -0.315], [0.0, 5.327, -0.315], [0.0, 0.0, -0.315], [1.538, 2.664, -0.315], [1.538, 6.215, 0.315], [1.538, 0.888, 0.315], [3.076, 3.552, 0.315], [0.0, 3.552, 0.315], [1.538, 6.215, 2.203], [1.538, 0.888, 2.203], [3.076, 3.552, 2.203], [0.0, 3.552, 2.203], [0.0, 7.103, 2.826], [0.0, 1.776, 2.826], [1.538, 4.44, 2.826], [-1.538, 4.44, 2.826], [-0.003, 7.1, 4.72], [-0.0, 1.776, 4.722], [1.54, 4.44, 4.725], [-1.537, 4.439, 4.723], [1.536, 6.221, 5.355], [1.532, 0.885, 5.354], [3.08, 3.544, 5.352], [0.004, 3.553, 5.355], [3.08, 3.531, 7.241], [1.53, 6.225, 7.245], [1.53, 0.887, 7.247], [0.01, 3.552, 7.248], [3.066, 5.312, 7.818], [-0.008, 5.343, 7.858], [1.55, 2.65, 7.869], [0.003, 0.001, 7.924], [-1.494, 2.658, 9.676], [-0.016, 5.328, 9.751], [1.547, 2.655, 9.784], [-0.0, 0.012, 9.869], [0.003, 3.55, 10.23], [1.565, 6.163, 10.425], [3.044, 3.581, 10.463], [1.55, 0.902, 10.523], [2.158, 4.835, 11.692], [-0.074, 3.564, 11.912], [0.138, 5.946, 12.225], [-2.258, 4.459, 12.244], [3.288, 3.126, 12.305], [1.116, 1.469, 12.397], [-0.962, 2.402, 13.491], [1.364, 3.725, 13.496], [-0.75, 4.704, 13.941], [1.578, 5.962, 14.015], [0.207, 0.334, 14.337], [2.56, 1.69, 14.355], [0.526, 2.498, 15.259], [2.819, 3.846, 15.276], [-1.55, 3.449, 15.748], [0.728, 4.768, 15.747], [-1.357, 5.744, 16.15], [0.964, 7.068, 16.185], [-0.293, 1.25, 16.971], [2.011, 2.58, 16.989], [-0.061, 3.523, 17.525], [2.226, 4.854, 17.508], [-2.154, 4.475, 17.997], [0.135, 5.822, 17.99], [1.17, 1.317, 18.784], [3.528, 2.673, 18.783], [-0.889, 2.27, 19.265], [1.428, 3.598, 19.303], [-0.676, 4.574, 19.721], [1.628, 5.904, 19.723]]}, "structure_relaxed_in_r2scan": {"lattice_angstrom": [[4.614, 2.664, 0.0], [-3.076, 5.327, 0.0], [0.288, -3.395, 33.184]], "species": ["Cu", "Cu", "Be", "Be", "Cu", "Cu", "Be", "Be", "Cu", "Cu", "Be", "C", "Be", "Si", "Si", "Si", "Si", "C", "C", "C", "C", "Si", "Si", "Si", "Si", "C", "C", "C", "C", "Si", "Si", "Si", "Si", "C", "C", "C", "C", "Si", "Si", "Si", "Si", "C", "C", "C", "C", "Si", "Si", "Si", "Si", "C", "C", "C", "C", "Si", "Si", "Si", "Si", "C", "C", "C", "C", "Si", "Si", "Si", "Si", "C", "C", "C", "C", "Si", "Si", "Si", "Si", "C", "C", "C", "C", "Be", "Be", "Cu", "Cu", "Be", "Be", "Cu", "Cu", "Be", "Be", "Cu", "Cu", "Be", "Be", "Cu", "Cu", "Be", "Be", "Cu", "Cu", "Be", "Be", "Cu", "Cu", "Be", "Be", "Cu", "Cu", "Be", "Be"], "cartesian_positions_angstrom": [[2.376, 4.844, -12.607], [0.115, 3.416, -12.578], [0.276, 5.678, -12.088], [-1.92, 4.408, -12.051], [3.611, 2.684, -11.684], [1.292, 1.38, -11.709], [-0.76, 2.219, -10.646], [1.606, 3.527, -10.655], [1.704, 5.972, -10.276], [-0.479, 4.48, -10.18], [-2.675, 5.647, -9.93], [3.197, 3.43, -9.754], [-0.373, 6.919, -9.877], [-0.01, 3.592, -7.946], [3.086, 3.56, -7.896], [1.546, 6.23, -7.905], [-1.55, 6.199, -7.85], [0.003, 7.112, -7.241], [1.544, 4.442, -7.277], [-0.009, 1.81, -7.269], [-1.541, 4.437, -7.21], [-0.001, 7.103, -5.346], [-0.001, 1.792, -5.362], [1.538, 4.441, -5.367], [-1.538, 4.438, -5.334], [1.536, 6.213, -4.718], [1.534, 0.894, -4.721], [3.078, 3.557, -4.728], [0.005, 3.558, -4.717], [1.538, 6.215, -2.832], [1.538, 0.888, -2.832], [3.076, 3.552, -2.832], [0.0, 3.552, -2.832], [3.076, 5.327, -2.209], [0.0, 5.327, -2.209], [0.0, 0.0, -2.209], [1.538, 2.664, -2.209], [3.076, 5.327, -0.315], [0.0, 5.327, -0.315], [0.0, 0.0, -0.315], [1.538, 2.664, -0.315], [1.538, 6.215, 0.315], [1.538, 0.888, 0.315], [3.076, 3.552, 0.315], [0.0, 3.552, 0.315], [1.538, 6.215, 2.203], [1.538, 0.888, 2.203], [3.076, 3.552, 2.203], [0.0, 3.552, 2.203], [0.0, 7.103, 2.826], [0.0, 1.776, 2.826], [1.538, 4.44, 2.826], [-1.538, 4.44, 2.826], [-0.002, 7.105, 4.72], [0.001, 1.779, 4.721], [1.541, 4.444, 4.724], [-1.537, 4.444, 4.722], [1.538, 6.226, 5.353], [1.534, 0.89, 5.353], [3.081, 3.55, 5.35], [0.005, 3.558, 5.352], [3.082, 3.543, 7.239], [1.532, 6.236, 7.243], [1.534, 0.898, 7.245], [0.011, 3.562, 7.243], [3.07, 5.325, 7.818], [-0.004, 5.354, 7.854], [1.552, 2.664, 7.864], [0.006, 0.014, 7.917], [-1.489, 2.68, 9.674], [-0.014, 5.349, 9.749], [1.546, 2.675, 9.773], [0.003, 0.034, 9.861], [0.004, 3.569, 10.24], [1.568, 6.185, 10.416], [3.047, 3.599, 10.464], [1.548, 0.927, 10.506], [2.138, 4.816, 11.664], [-0.087, 3.588, 11.919], [0.134, 5.947, 12.244], [-2.277, 4.449, 12.256], [3.295, 3.117, 12.297], [1.11, 1.482, 12.418], [-0.978, 2.402, 13.488], [1.371, 3.726, 13.488], [-0.752, 4.687, 13.955], [1.583, 5.958, 14.042], [0.2, 0.317, 14.342], [2.565, 1.668, 14.378], [0.535, 2.486, 15.222], [2.809, 3.83, 15.259], [-1.528, 3.416, 15.774], [0.734, 4.73, 15.741], [-1.36, 5.709, 16.165], [0.984, 7.051, 16.213], [-0.295, 1.254, 16.96], [2.006, 2.56, 16.961], [-0.037, 3.523, 17.565], [2.211, 4.819, 17.527], [-2.151, 4.45, 18.038], [0.137, 5.811, 17.975], [1.182, 1.311, 18.782], [3.514, 2.663, 18.763], [-0.902, 2.27, 19.279], [1.448, 3.558, 19.345], [-0.631, 4.581, 19.739], [1.585, 5.862, 19.726]]}}], "notes_on_the_results": {"notes": ["the search could add or remove atoms at the chemical potentials given, as if from a reservoir, and the interface energy includes what that gained; had the two crystals been their only source, with pure elements left over, the same cells would give 2.10 J/m², or less if those elements reacted in turn"]}, "run_times": ["structure search with the learned potential PET-MAD, 7 runs (107 to 209 atoms): 483 to 1,221 s each on 16 vCPUs (AMD EPYC, Intel Xeon).", "r²SCAN relaxation in our DFT code, 4 runs (107 to 209 atoms): 83 to 319 s each on 16 vCPUs (AMD EPYC, Intel Xeon).", "r²SCAN single point in our DFT code (140 atoms): 384 s on 16 vCPUs (AMD EPYC).", "r²SCAN single point in our DFT code, 3 runs (107 to 209 atoms): 83 to 402 s each on 16 vCPUs (AMD EPYC)."]}